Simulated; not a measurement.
{"formula": "C4H20MnN4Te2", "space_group": "C2/c", "property": "band gap and magnetic moments under pressure", "method": {"name": "r²SCAN+rVV10, from cells of slightly less and more volume with the shape and atoms relaxed, at 0 K", "program": "dft", "known_error": "In our tests of r²SCAN on nine mostly stiff crystals without moments, the gap's dE/d ln V was on average 1.0 eV from the measured one and its dE/dP 7 meV per GPa, though a soft crystal's error per GPa can be many times that, and those tests say nothing of a magnet's slopes."}, "notes": ["Its molecules, chains or layers are only weakly bound to one another, so the modulus, and any slope per GPa, is rough.", "The slopes leave out spin–orbit coupling, which can change them.", "The remaining notes are on the crystal's structure and ground state.", "Without a U, the gap in r²SCAN+rVV10 of a compound with moments on an open d shell can be several times too narrow.", "r²SCAN+rVV10 can choose the wrong magnetic order, or give one to a crystal that really has none."], "caution": "Some of these results are doubtful; see the notes after them.", "values": {"gap_slope_with_pressure_meV_per_GPa": -67.6, "gap_slope_with_log_volume_eV": 0.92, "least_direct_gap_slope_with_log_volume_eV": 0.44, "log_moment_slope_with_log_volume": 0.01, "hydrostatic_bulk_modulus_GPa": 13.6}, "structure": {"cell": {"a": 17.486, "b": 6.2, "c": 11.919, "beta": 109.7}, "sites": [["N", "8f", 0.0644, 0.2031, 0.4008], ["N", "8f", 0.106, 0.2377, 0.0497], ["H", "8f", 0.0333, 0.3439, 0.3727], ["H", "8f", 0.0585, 0.1161, 0.3253], ["H", "8f", 0.0802, 0.3783, 0.0643], ["H", "8f", 0.1159, 0.259, 0.9706], ["H", "8f", 0.1639, 0.2978, 0.5506], ["H", "8f", 0.1714, 0.3805, 0.4118], ["H", "8f", 0.1733, 0.2064, 0.2316], ["H", "8f", 0.1859, 0.1055, 0.4559], ["H", "8f", 0.2133, 0.0625, 0.1366], ["H", "8f", 0.2265, 0.3455, 0.1504], ["Mn", "4a", 0, 0, 0], ["C", "8f", 0.1512, 0.2509, 0.4577], ["C", "8f", 0.1843, 0.2131, 0.1469], ["Te", "8f", 0.0692, 0.2737, 0.7178]], "relaxed_in": "r²SCAN+rVV10", "starting_structure": "a calculated one from the Materials Project"}, "ground_state": {"method": "r²SCAN+rVV10", "program": "dft", "energy_above_hull_meV_per_atom": 59, "band_gap_eV": 1.48, "band_gap_with_spin_orbit_eV": 1.43, "magnetic_order": "antiferromagnetic"}, "notes_on_the_results": {"notes": ["With 2% less and more volume (steps of 0.02 in ln V), and the shape and atoms relaxed, in the same magnetic order, the pressure changes by +0.30 and −0.25 GPa, which is a bulk modulus of 13.6 GPa. Each 1% of volume changes a by 0.43%, b by 0.33% and c by 0.30%, and the angles too.", "The r²SCAN+rVV10 gap changes by −19 meV when squeezed and by +18 meV when stretched, so dE/d ln V is 0.92 eV and dE/dP is −67.6 meV per GPa.", "The least direct gap changes by −9 meV when squeezed and by +8 meV when stretched, so its dE/d ln V is 0.44 eV and its dE/dP is −32.1 meV per GPa.", "The integral of the spin density's size, which is 0.16 μB per atom, changes by −0.02% when squeezed and by +0.02% when stretched, so d ln m/d ln V is 0.01.", "A slope of under 1 eV in the volume is within the method's error, so even its sign is unsure."]}, "run_times": {"this_property": ["r²SCAN+rVV10 relaxation in a fixed cell, 9 runs (62 atoms, 72 k-points, spin-polarised): from 51 s (1 step) to 2.8 min (8 steps) on 16 vCPUs (AMD EPYC), summing to 14 min.", "r²SCAN+rVV10 single point with band energies, 3 runs (62 atoms, 72 k-points, bands at 45 k-points, spin-polarised): 49 to 54 s each on 16 vCPUs (AMD EPYC), summing to 2.5 min.", "Together these used 4.4 vCPU-hours."]}}